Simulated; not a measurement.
{"formula": "Sr2RuRhSi2", "space_group": "P-4m2", "property": "Mössbauer parameters", "of": {"nucleus": "99Ru"}, "method": {"name": "r²SCAN", "program": "dft", "known_error": "In our tests its isomer shifts missed 11 measured ones by 0.06 mm/s on average, of a range of 1.9."}, "notes": ["The parameters are for atoms at rest. Velocities are for the γ ray of 89.4 keV. The coupling is eQVzz, for the excited level's tabulated quadrupole moment Q of +231 mb (Stone, IAEA, INDC(NDS)-0833, 2021).", "The hyperfine field rests on the calculated magnetic order, leaves out its orbital and dipolar parts, which can be as large, and isn't given as a value. In our tests on two oxides, with parallel spins, it was 0.9 and 2.9 times the measured one.", "The isomer shift is against Ru metal, from the density at the nucleus by a straight line that is fitted to the measured shifts of 11 sites. Four of those are complex ions, which we calculated in salts of our own choice. We haven't compared this nucleus's calculated couplings with measured ones.", "The gradients are those of the magnetic state, whose order, uneven filling of the orbitals or slight distortion can give a site a gradient or an asymmetry that the structure's symmetry forbids."], "caution": "The crystal's structure or ground state is in some doubt; see the notes after the results.", "values": {"sites": {"Ru": {"isomer_shift_mm_per_s": -0.33, "quadrupole_coupling_mm_per_s": 0.36, "Vzz_1e21_V_per_m2": 4.62, "asymmetry": 0, "Vzz_axis": "along c", "contact_hyperfine_field_T": null}}}, "structure": {"cell": {"a": 4.175, "c": 8.55}, "sites": [["Sr", "2g", 0, 0.5, 0.2993], ["Ru", "1a", 0, 0, 0], ["Rh", "1b", 0.5, 0.5, 0], ["Si", "2g", 0, 0.5, 0.8684]], "relaxed_in": "r²SCAN", "starting_structure": "a calculated one from the Open Quantum Materials Database"}, "ground_state": {"method": "r²SCAN", "program": "dft", "energy_above_hull_meV_per_atom": 0, "magnetic_order": "ferromagnetic"}, "notes_on_the_results": {"notes": ["At Ru the calculation gives a contact hyperfine field of −3.4 T, counted as positive along the crystal's net spin moment.", "By Löwdin's projections, Ru's d orbitals hold 7.56 electrons, and dxy + dx²−y² − (dxz + dyz)/2 − dz² is −0.24, with z along the axis of Vzz. These counts move charge from anions to cations, so they compare only between sites with like neighbours, and to about 0.03 electron. A positive imbalance makes Vzz more positive, but uneven p orbitals, which aren't counted, often outweigh it.", "The remaining notes are on the crystal's structure and ground state.", "DFT often gives a metal weak moments that the real one lacks, so this one's may not be real."]}, "run_times": {"this_property": ["r²SCAN single point with electric field gradients, 2 runs (6 atoms, spin-polarised): 28 s (1,210 k-points) and 51 s (2,700 k-points) on 16 vCPUs (AMD EPYC).", "r²SCAN single point (6 atoms, 576 k-points, spin-polarised): 69 s on 4 vCPUs (AMD EPYC).", "Together these used 26 vCPU-minutes."]}}